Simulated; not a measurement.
{"material": "amorphous Si₅₀N₃₄H₁₆ at 2.310 g/cm³", "family": "covalent amorphous films", "design": {"base": "Si", "second": "H", "second_percent": 16, "third": "N", "third_percent": 34, "fourth": null, "fourth_percent": 0, "packing": 88}, "nominal_atomic_percent": {"H": 16.0, "N": 34.0, "Si": 50.0}, "method": "One cell of this glass, which learned potentials quenched from the melt and DFT then relaxed. One cell's values scatter about the glass's. Springs hindered gas molecules from forming while it was hot, and where there is Si they also hinder any O from bonding to C or H. The density is an input. So fast a quench leaves far more dangling bonds than a real film has, and the composition may really crystallise or unmix. VASP then calculated the cells in r²SCAN+rVV10 at one k-point, without spin. A cell counts as relaxed if no force is over 0.15 eV/Å. A learned potential proposes how the ions follow a strain or a field, and directions in which it slides are pinned. That can leave one cell's modulus a fifth too high. The moduli are Voigt's averages, an upper bound. Neighbours are counted within 0.4 Å of the sum of their covalent radii but not across four-membered rings, and their means are over the atoms other than hydrogen. The mean bond length averages each kind of bond's median, and leaves out bonds to hydrogen. The formation energy is from the elements' crystals and molecules, whose runs had their own cutoff and k-meshes, with no correction. The electrons' responses are plain r²SCAN's. The spectrum is of independent electrons on a finer mesh, with the empty bands raised by HSE06's shift. The index is at 633 nm, from ε∞ in a finite field, with that spectrum's dispersion. A defect's absorption can pull a cell's index below √ε∞.", "check_against_measurements": {"summary": "Against measurements on deposited films, at their measured densities, this method's mean error, and its root-mean-square error in a change, were: Young's modulus 15% high and 31% (9 cases, and 4 with no value); index 31% high and 76% (10 cases, and 7 with no value); dielectric constant κ 4% low and 23% (13 cases, and 1 with no value). Over amorphous materials of all sorts, they were 1% high and 2% for 50 bond lengths, and 1% high and 13% for 53 coordination numbers. The index did no better than predicting no change. No formation energy or thermal conductivity was compared.", "properties": {"Young's modulus": {"bar": "missed, with an error in a change of 31%, against a bar of 22% and 143% for predicting no change", "least_change_taken_as_resolved": "37%"}, "dielectric constant κ": {"bar": "missed, with an error in a change of 23%, against a bar of 15% and 40% for predicting no change", "least_change_taken_as_resolved": "27%"}, "mean bond length": {"bar": "missed, with an error in a change of 2.7% among films, against a bar of 2% and 22% for predicting no change", "least_change_taken_as_resolved": "4%"}, "mean coordination number": {"bar": "missed, with an error in a change of 13% (15% among films), against a bar of 10% and 69% for predicting no change", "least_change_taken_as_resolved": "17%"}}, "failed": {"refractive index": "an error in a change of 76%, against a bar of 3.5% and 18% for predicting no change"}}, "atoms_in_the_cell": {"H": 18, "N": 38, "Si": 56}, "density_g_per_cm3": 2.31, "youngs_modulus_gpa": 118.527, "mean_coordination": 3.553, "mean_bond_length_angstrom": 1.944, "formation_energy_ev_per_atom": -0.531, "pressure_gpa": -1.659, "bulk_modulus_gpa": 70.016, "shear_modulus_gpa": 48.662, "hse06_gap_between_levels_at_gamma_ev": 0.896, "failures": ["It gave no response to a field. Its ε∞ was very uneven or far too large, as a level in the gap can make it, and is left out."], "structure_from_the_learned_potential": {"cubic_cell_side_angstrom": 11.513, "positions_angstrom": {"H": [[6.754, 0.243, 11.501], [5.227, 2.494, 4.764], [2.506, 4.306, 10.158], [8.774, 11.346, 0.17], [4.42, 6.022, 9.124], [9.544, 3.154, 2.352], [2.629, 8.077, 1.519], [3.946, 0.313, 1.278], [2.373, 1.894, 9.767], [3.079, 3.798, 8.304], [6.496, 11.296, 1.829], [5.754, 2.226, 0.963], [4.788, 7.595, 9.434], [9.653, 2.052, 0.299], [6.742, 7.032, 6.278], [7.623, 8.677, 9.818], [6.951, 11.048, 5.0], [1.535, 7.45, 9.182]], "N": [[7.484, 4.296, 1.248], [11.038, 5.049, 8.738], [5.077, 4.459, 11.449], [8.81, 7.417, 3.862], [10.934, 0.609, 10.132], [9.516, 0.406, 2.607], [9.502, 2.679, 8.72], [10.304, 0.312, 7.312], [9.086, 1.896, 5.101], [4.532, 6.706, 9.863], [11.36, 2.716, 6.727], [7.198, 6.329, 10.857], [0.987, 3.797, 2.417], [8.192, 0.266, 9.237], [6.248, 6.272, 3.535], [0.385, 1.231, 1.453], [0.068, 5.738, 0.107], [7.13, 2.56, 10.449], [0.049, 0.975, 4.556], [9.24, 6.701, 1.149], [7.209, 4.257, 8.281], [7.257, 6.195, 6.02], [9.332, 4.505, 6.581], [8.593, 6.683, 8.281], [0.311, 3.134, 10.863], [2.485, 1.361, 3.222], [9.201, 4.5, 10.662], [8.284, 4.519, 4.091], [4.676, 3.91, 2.696], [7.515, 11.072, 4.156], [7.233, 2.206, 3.096], [2.818, 2.759, 0.719], [2.743, 5.468, 1.083], [5.687, 9.12, 2.992], [9.949, 7.366, 10.122], [3.662, 6.535, 3.4], [8.317, 9.478, 1.937], [5.056, 7.044, 1.08]], "Si": [[1.933, 8.199, 7.941], [1.061, 5.335, 1.485], [0.542, 4.323, 3.978], [2.046, 3.018, 10.667], [4.842, 5.311, 3.782], [10.942, 4.581, 10.465], [8.219, 3.527, 9.53], [6.012, 0.846, 7.075], [6.113, 7.525, 2.367], [2.492, 7.04, 4.566], [10.542, 1.377, 5.933], [0.067, 10.519, 9.843], [6.485, 3.283, 6.925], [8.196, 7.325, 9.815], [5.742, 9.482, 7.879], [7.748, 10.716, 7.889], [7.729, 6.13, 4.38], [6.975, 10.233, 2.74], [9.374, 10.663, 1.321], [0.452, 6.498, 3.486], [2.468, 10.903, 6.158], [5.465, 2.397, 3.28], [2.237, 9.354, 4.344], [10.415, 3.769, 7.697], [11.206, 8.177, 6.819], [1.697, 2.259, 1.949], [5.487, 6.156, 11.155], [3.845, 4.121, 1.13], [4.786, 10.679, 6.026], [8.336, 5.455, 0.309], [11.2, 0.388, 2.927], [8.414, 3.475, 5.478], [2.276, 10.509, 8.528], [9.762, 0.994, 8.876], [4.414, 10.042, 3.794], [10.434, 7.962, 4.358], [1.272, 3.176, 5.853], [8.168, 3.592, 2.644], [8.048, 5.444, 7.319], [3.293, 6.658, 6.704], [10.134, 10.083, 7.752], [3.465, 6.889, 1.716], [6.366, 3.36, 0.264], [1.792, 1.189, 4.817], [10.322, 6.692, 8.535], [11.365, 9.436, 0.634], [10.613, 7.223, 0.184], [0.292, 9.651, 3.013], [8.335, 1.008, 3.757], [4.768, 4.71, 6.035], [6.831, 0.85, 10.169], [8.341, 7.778, 2.184], [11.038, 1.708, 11.49], [2.713, 4.447, 7.028], [4.864, 11.401, 8.922], [4.047, 0.612, 2.732]]}}, "structure_relaxed_by_dft": {"cubic_cell_side_angstrom": 11.513, "positions_angstrom": {"H": [[6.79, 0.273, 0.053], [5.252, 2.513, 4.751], [2.508, 4.289, 10.147], [8.807, 11.336, 0.139], [4.223, 5.903, 9.218], [9.575, 3.161, 2.328], [2.598, 8.084, 1.474], [3.945, 0.283, 1.293], [2.354, 1.859, 9.783], [3.178, 3.828, 8.319], [6.492, 11.309, 1.811], [5.746, 2.227, 1.002], [4.681, 7.495, 9.365], [9.641, 2.07, 0.332], [6.739, 7.046, 6.27], [7.655, 8.712, 9.832], [7.014, 11.005, 5.017], [1.486, 7.48, 9.148]], "N": [[7.485, 4.308, 1.25], [11.04, 5.045, 8.743], [5.08, 4.454, 11.457], [8.816, 7.44, 3.853], [10.931, 0.618, 10.142], [9.514, 0.411, 2.595], [9.493, 2.682, 8.724], [10.278, 0.316, 7.317], [9.085, 1.902, 5.091], [4.468, 6.637, 9.872], [11.352, 2.707, 6.733], [7.191, 6.339, 10.84], [0.992, 3.779, 2.447], [8.186, 0.266, 9.25], [6.27, 6.26, 3.506], [0.386, 1.239, 1.469], [0.058, 5.729, 0.119], [7.127, 2.559, 10.458], [0.048, 0.967, 4.562], [9.236, 6.712, 1.136], [7.201, 4.262, 8.269], [7.27, 6.214, 6.009], [9.339, 4.511, 6.584], [8.611, 6.676, 8.28], [0.31, 3.138, 10.881], [2.504, 1.355, 3.244], [9.193, 4.504, 10.654], [8.31, 4.528, 4.084], [4.67, 3.909, 2.704], [7.515, 11.076, 4.137], [7.24, 2.217, 3.073], [2.816, 2.756, 0.727], [2.739, 5.458, 1.098], [5.685, 9.114, 2.979], [9.962, 7.359, 10.115], [3.683, 6.564, 3.374], [8.302, 9.483, 1.914], [5.057, 7.042, 1.063]], "Si": [[1.903, 8.219, 7.898], [1.056, 5.323, 1.495], [0.632, 4.34, 4.016], [2.042, 3.001, 10.672], [4.845, 5.326, 3.771], [10.934, 4.578, 10.465], [8.202, 3.529, 9.522], [6.018, 0.915, 7.029], [6.105, 7.524, 2.352], [2.506, 7.045, 4.548], [10.532, 1.372, 5.932], [0.086, 10.54, 9.835], [6.456, 3.32, 6.895], [8.2, 7.343, 9.799], [5.711, 9.308, 7.869], [7.611, 10.767, 7.877], [7.741, 6.135, 4.371], [6.962, 10.241, 2.724], [9.372, 10.666, 1.312], [0.455, 6.491, 3.5], [2.508, 10.904, 6.164], [5.473, 2.397, 3.267], [2.229, 9.359, 4.353], [10.414, 3.768, 7.7], [11.196, 8.202, 6.818], [1.713, 2.245, 1.964], [5.478, 6.146, 11.139], [3.846, 4.116, 1.133], [4.834, 10.645, 6.062], [8.327, 5.461, 0.295], [11.196, 0.395, 2.932], [8.406, 3.486, 5.483], [2.301, 10.521, 8.514], [9.738, 0.997, 8.887], [4.43, 10.015, 3.836], [10.437, 7.985, 4.346], [1.298, 3.156, 5.91], [8.195, 3.6, 2.636], [8.046, 5.452, 7.313], [3.274, 6.665, 6.712], [10.083, 10.097, 7.747], [3.458, 6.902, 1.685], [6.367, 3.355, 0.277], [1.795, 1.179, 4.838], [10.341, 6.689, 8.532], [11.363, 9.421, 0.65], [10.617, 7.215, 0.179], [0.313, 9.669, 2.999], [8.334, 1.017, 3.749], [4.754, 4.762, 6.034], [6.844, 0.831, 10.21], [8.348, 7.789, 2.171], [11.024, 1.717, 11.504], [2.723, 4.462, 7.06], [5.001, 11.364, 8.879], [4.052, 0.591, 2.748]]}}, "run_times": ["melt and quenches on learned NEPs in LAMMPS, and an anneal on PET-MAD-S 1.6, 6 runs (112 atoms): 2,759 to 3,223 s each on 4 vCPUs (Intel Xeon).", "r²SCAN+rVV10 relaxation in VASP, 6 runs (112 atoms): 344 to 1,599 s each on 16 vCPUs (AMD EPYC, Intel Xeon).", "r²SCAN response to a field in VASP, 4 runs (112 atoms): 953 to 2,195 s each on 16 vCPUs (AMD EPYC, Intel Xeon).", "r²SCAN+rVV10 force constants in VASP, 4 runs (112 atoms): 512 to 578 s each on 16 vCPUs (AMD EPYC, Intel Xeon).", "r²SCAN+rVV10 elastic constants in VASP, 6 runs (112 atoms): 909 to 1,390 s each on 16 vCPUs (AMD EPYC, Intel Xeon).", "HSE06 levels in VASP, 4 runs (112 atoms): 105 to 166 s each on 16 vCPUs (AMD EPYC, Intel Xeon).", "r²SCAN optical spectrum in VASP, 4 runs (112 atoms): 416 to 792 s each on 16 vCPUs (AMD EPYC).", "r²SCAN response to a field in VASP (again, by damped steps, as the Born charges had missed their sum rule), 2 runs (112 atoms): 2,310 to 3,801 s each on 16 vCPUs (AMD EPYC, Intel Xeon)."]}